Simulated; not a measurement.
{"formula": "KICl2", "space_group": "P2_1/c", "property": "electric field gradients and quadrupole couplings", "method": {"name": "r²SCAN+rVV10", "program": "dft", "known_error": "In our tests on 74 crystals, 83 quadrupole couplings of various elements lay typically 10% from the measured ones, and within 25% four times in five, though small ones can be far off."}, "notes": ["The gradients are for atoms at rest. Vzz is the tensor's principal value of largest size. A coupling is the size of eQVzz/h, for the isotope's tabulated quadrupole moment Q (Stone, IAEA, INDC(NDS)-0833, 2021). A site's number counts its element's sites in the structure's order.", "Spin–orbit coupling is left out, which can move the gradients at and beside I. In our tests it moved some heavy elements' by next to nothing, and Bi's in Bi₂Se₃ by over half.", "The remaining notes are on the crystal's structure and ground state.", "The gap of a halide in r²SCAN+rVV10 is typically 25 to 35% too narrow, by our tests.", "With spin–orbit coupling a gap in r²SCAN+rVV10 is usually too narrow, so it needn't be nearer the real one than the gap without."], "caution": "Some of these results are doubtful; see the notes after them.", "values": {"sites": {"K1": {"Vzz_1e21_V_per_m2": -0.95, "asymmetry": 0.86, "isotope": "39K", "quadrupole_coupling_size_MHz": 1.39, "highest_NQR_line_MHz": 0.776}, "K2": {"Vzz_1e21_V_per_m2": 0.98, "asymmetry": 0.4, "isotope": "39K", "quadrupole_coupling_size_MHz": 1.43, "highest_NQR_line_MHz": 0.733}, "I1": {"Vzz_1e21_V_per_m2": 175, "asymmetry": 0.01, "isotope": "127I", "quadrupole_coupling_size_MHz": 2908, "highest_NQR_line_MHz": 872}, "I2": {"Vzz_1e21_V_per_m2": 178, "asymmetry": 0.04, "isotope": "127I", "quadrupole_coupling_size_MHz": 2961, "highest_NQR_line_MHz": 888}, "Cl1": {"Vzz_1e21_V_per_m2": 21.0, "asymmetry": 0.07, "Vzz_axis": "towards a neighbouring I", "isotope": "35Cl", "quadrupole_coupling_size_MHz": 41.4, "highest_NQR_line_MHz": 20.7}, "Cl2": {"Vzz_1e21_V_per_m2": 21.1, "asymmetry": 0.05, "Vzz_axis": "towards a neighbouring I", "isotope": "35Cl", "quadrupole_coupling_size_MHz": 41.6, "highest_NQR_line_MHz": 20.8}, "Cl3": {"Vzz_1e21_V_per_m2": 20.2, "asymmetry": 0.03, "Vzz_axis": "towards a neighbouring I", "isotope": "35Cl", "quadrupole_coupling_size_MHz": 40.0, "highest_NQR_line_MHz": 20.0}, "Cl4": {"Vzz_1e21_V_per_m2": 21.1, "asymmetry": 0.06, "Vzz_axis": "towards a neighbouring I", "isotope": "35Cl", "quadrupole_coupling_size_MHz": 41.8, "highest_NQR_line_MHz": 20.9}}}, "structure": {"cell": {"a": 8.359, "b": 10.694, "c": 12.018, "beta": 107.04}, "sites": [["K", "4e", 0.0293, 0.1947, 0.4085], ["K", "4e", 0.4574, 0.066, 0.1899], ["I", "4e", 0.137, 0.5158, 0.3857], ["I", "4e", 0.2842, 0.5926, 0.9182], ["Cl", "4e", 0.0982, 0.1787, 0.1618], ["Cl", "4e", 0.2438, 0.0169, 0.5975], ["Cl", "4e", 0.3162, 0.6947, 0.7321], ["Cl", "4e", 0.3701, 0.1504, 0.9297]], "relaxed_in": "r²SCAN+rVV10", "starting_structure": "a calculated one from the Materials Project"}, "ground_state": {"method": "r²SCAN+rVV10", "program": "dft", "energy_above_hull_meV_per_atom": 0, "magnetic_order": "none"}, "notes_on_the_results": {"notes": ["By Löwdin's projections, Cl1's p orbital along the axis of Vzz holds 1.57 electrons, and the two across it 1.96 each on average; Cl2's p orbital along the axis of Vzz holds 1.57 electrons, and the two across it 1.96 each on average; Cl4's p orbital along the axis of Vzz holds 1.57 electrons, and the two across it 1.96 each on average. These counts move charge from anions to cations, so they compare only between sites with like neighbours, and to about 0.03 electron. In our tests such counts followed large changes of a gradient, but not always those of about 10%.", "Where the asymmetry is near 1, Vzz's sign and axis say little.", "The remaining notes are on the crystal's structure and ground state.", "The ground state's band edges weren't searched for again with spin–orbit coupling, so its gap with that may be too wide."]}, "run_times": {"this_property": ["r²SCAN+rVV10 single point with electric field gradients (32 atoms, 40 k-points): 26 s on 16 vCPUs (AMD EPYC).", "r²SCAN+rVV10 single point (32 atoms, 40 k-points): 38 s on 16 vCPUs (AMD EPYC).", "Together these used 17 vCPU-minutes."]}}